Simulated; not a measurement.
{"formula": "Ba5Co5O13Cl", "space_group": "C2/m", "property": "a calculation that gave no result", "of": {"calculation": "the spins' linear response", "settings": {"transition": "Curie", "functional": "r2SCAN"}}, "method": {"name": "the spins' linear response, for the crystal as relaxed in r²SCAN+U (U = 2.3 eV on Co)", "program": "dft"}, "notes": ["The remaining notes are on the crystal's structure and ground state.", "In our tests on oxides, the gap in r²SCAN with a U missed measured ones by 0.5 eV on average, and was about as often too wide as too narrow.", "r²SCAN+U can choose the wrong magnetic order, or give one to a crystal that really has none.", "With a U, an order of the d orbitals can distort a crystal far more than it really does."], "structure": {"cell": {"a": 9.899, "b": 5.669, "c": 24.381, "beta": 90.15}, "sites": [["Ba", "4i", 0.0012, 0, 0.2431], ["Ba", "4i", 0.3323, 0, 0.4605], ["Ba", "4i", 0.3326, 0, 0.0392], ["Ba", "4i", 0.3335, 0, 0.6282], ["Ba", "4i", 0.3334, 0, 0.8731], ["Co", "2a", 0, 0, 0], ["Co", "2c", 0, 0, 0.5], ["Co", "4i", 0.0015, 0, 0.8975], ["Co", "4i", 0.0015, 0, 0.6022], ["Co", "4i", 0.3329, 0, 0.1755], ["Co", "4i", 0.334, 0, 0.3244], ["Cl", "4i", 0.3341, 0, 0.7496], ["O", "4i", 0.1474, 0, 0.5504], ["O", "4i", 0.1476, 0, 0.95], ["O", "4i", 0.1626, 0, 0.1486], ["O", "4i", 0.1696, 0, 0.3555], ["O", "4i", 0.3263, 0, 0.2525], ["O", "8j", 0.071, 0.2189, 0.0491], ["O", "8j", 0.0705, 0.2186, 0.4509], ["O", "8j", 0.0737, 0.2407, 0.8489], ["O", "8j", 0.0773, 0.2438, 0.6496]], "relaxed_in": "r²SCAN+U (U = 2.3 eV on Co)", "starting_structure": "a measured one from the Crystallography Open Database"}, "ground_state": {"method": "r²SCAN+U", "program": "dft", "energy_above_hull_meV_per_atom": 4, "magnetic_order": "ferrimagnetic", "kind_of_order_is_decided_in_this_method": false}, "notes_on_the_results": {"notes": ["The calculation in r²SCAN gave no ordering temperature. The response leaves out the U with which the crystal was relaxed. In this calculation the order doesn't hold, since some of its spins turn over or die, so there are no values.", "The remaining notes are on the crystal's structure and ground state.", "The crystal's relaxation began in space group P6_3/mmc with 48 atoms in the primitive cell, and didn't keep that symmetry.", "The magnetic order is undecided, since a search that included doubled cells couldn't be completed, and an order in one may lie lower. Within the cell too, the lowest states are too close to rank with confidence.", "Against the structure on which the magnetic orders were first compared, the lowest one's relaxation shifts atoms by up to 0.17 Å."]}, "run_times": {"this_calculation": ["r²SCAN single point (48 atoms, 25 k-points, spin-polarised, light settings): 2.7 min on 16 vCPUs (Intel Xeon)."]}}